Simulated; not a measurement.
{"formula": "Ca4Bi2S", "space_group": "I4/mmm", "property": "phonon spectrum", "method": {"name": "harmonic phonons by finite displacements in r²SCAN+rVV10", "program": "Our DFT code for the forces and phonopy 4.13 for the interpolation, with our own scripts for the force constants and sums", "known_error": "In our tests of r²SCAN, 11 of 136 crystals with a measured structure had an imaginary mode, and in 7 crystals whose lowest mode was at 20i to 73i cm⁻¹, VASP's lay within 9 cm⁻¹ of it."}, "notes": ["The force constants are from frozen waves at 4 distinct wavevectors, on a superlattice that is at least 10 Å across.", "The LO–TO splitting is from Born charges and ε∞ found by perturbation theory in our DFT code with r²SCAN.", "The optical frequencies at Γ are without the shift of the longitudinal modes.", "The zone's boundary is listed only where a wave doubles the cell.", "The dispersion's lines are in the reciprocal axes of the conventional cell, and run from Γ up to the wave that doubles the primitive cell. A point with * is interpolated, which is least sure for the lowest branches, and can make a real mode imaginary. At ζ = 0 the longitudinal modes have their shift for that direction.", "A negative frequency is an imaginary one.", "Wavevectors q are in the reciprocal axes of the conventional cell.", "The vibrations are calculated without spin–orbit coupling, which can shift them with such heavy atoms.", "The remaining notes are on the crystal's structure and ground state.", "Without spin–orbit coupling, the gap in r²SCAN+rVV10 of a compound of Pb, Bi or Po can be far wider than the real one, as it is in PbTe and Bi₂Te₃.", "With spin–orbit coupling a gap in r²SCAN+rVV10 is usually too narrow, so it needn't be nearer the real one than the gap without."], "caution": "Some of these results are doubtful; see the notes after them.", "values": {"has_imaginary_modes": true, "most_imaginary_frequency_cm-1": -43, "most_imaginary_at": "q = (1/2, 1/2, 0)", "highest_frequency_cm-1": 433, "optical_frequencies_at_gamma_cm-1": [42, 42, 49, 49, 76, 76, 86, 99, 103, 103, 128, 144, 144, 173, 194, 212, 422, 422], "highest_longitudinal_frequency_at_gamma_cm-1": 433, "frequencies_at_zone_boundary_cm-1": {"q = (1/2, 1/2, 0)": [-43, -15, 22, 24, 52, 60, 62, 65, 71, 75, 80, 117, 121, 141, 185, 195, 212, 290, 339, 340, 357], "q = (0, 0, 1)": [27, 27, 43, 43, 52, 52, 68, 68, 71, 72, 99, 104, 104, 115, 144, 144, 185, 217, 228, 422, 422], "q = (1/2, 0, 1/2)": [38, 44, 46, 47, 53, 63, 68, 68, 72, 86, 101, 121, 135, 138, 151, 158, 202, 216, 325, 345, 422]}, "dispersion_cm-1": {"(ζ, 0, 0)": {"ζ = 0": [0, 0, 0, 42, 49, 49, 76, 76, 80, 86, 99, 103, 114, 128, 144, 170, 173, 194, 212, 422, 433], "ζ = 1/4*": [28, 32, 44, 48, 48, 51, 62, 74, 82, 84, 109, 111, 132, 140, 147, 166, 188, 214, 227, 410, 422], "ζ = 1/2*": [34, 43, 46, 51, 53, 63, 63, 68, 76, 87, 101, 121, 135, 138, 146, 163, 200, 216, 325, 345, 422], "ζ = 3/4*": [31, 37, 45, 48, 50, 58, 63, 70, 73, 85, 105, 111, 127, 135, 142, 169, 208, 219, 220, 406, 422], "ζ = 1": [27, 27, 43, 43, 52, 52, 68, 68, 71, 72, 99, 104, 104, 115, 144, 144, 185, 217, 228, 422, 422]}, "(ζ, ζ, 0)": {"ζ = 0": [0, 0, 0, 42, 49, 49, 76, 76, 80, 86, 99, 103, 114, 128, 144, 170, 173, 194, 212, 422, 433], "ζ = 1/8*": [23, 29, 38, 46, 48, 50, 69, 69, 83, 86, 102, 111, 129, 135, 158, 168, 176, 202, 213, 415, 429], "ζ = 1/4*": [35, 37, 37, 51, 53, 54, 57, 68, 80, 83, 91, 122, 128, 156, 167, 187, 203, 213, 237, 394, 415], "ζ = 3/8*": [-26, 9, 28, 53, 54, 56, 61, 61, 70, 76, 86, 122, 123, 145, 182, 193, 213, 257, 294, 364, 389], "ζ = 1/2": [-43, -15, 22, 24, 52, 60, 62, 65, 71, 75, 80, 117, 121, 141, 185, 195, 212, 290, 339, 340, 357]}, "(0, 0, ζ)": {"ζ = 0": [0, 0, 0, 42, 42, 49, 49, 76, 76, 86, 99, 103, 103, 140, 144, 144, 188, 194, 237, 422, 422], "ζ = 1/4*": [11, 11, 23, 43, 43, 48, 48, 75, 75, 85, 99, 103, 103, 137, 144, 144, 187, 198, 236, 422, 422], "ζ = 1/2*": [19, 19, 44, 44, 44, 48, 48, 73, 73, 81, 99, 104, 104, 129, 144, 144, 186, 206, 234, 422, 422], "ζ = 3/4*": [25, 25, 44, 44, 50, 50, 61, 70, 70, 77, 99, 104, 104, 120, 144, 144, 185, 213, 230, 422, 422], "ζ = 1": [27, 27, 43, 43, 52, 52, 68, 68, 71, 72, 99, 104, 104, 115, 144, 144, 185, 217, 228, 422, 422]}}, "density_of_states": {"bin_width_cm-1": 25, "percent_of_modes": [2, 15, 24, 7, 8, 9, 6, 5, 8, 1, 1, 1, 2, 1, 1, 2, 5, 0], "percent_imaginary": 1.7}, "mean_frequency_cm-1": null, "zero_point_energy_meV_per_atom": null, "vibrational_entropy_J_per_K_mol_atoms": null, "isochoric_heat_capacity_J_per_K_mol_atoms": null}, "structure": {"cell": {"a": 5.158, "c": 16.566}, "sites": [["Ca", "4c", 0, 0.5, 0], ["Ca", "4e", 0, 0, 0.1738], ["Bi", "4e", 0, 0, 0.3641], ["S", "2a", 0, 0, 0]], "relaxed_in": "r²SCAN+rVV10", "starting_structure": "a calculated one from the Alexandria database"}, "ground_state": {"method": "r²SCAN+rVV10", "program": "our DFT code", "energy_above_hull_meV_per_atom": 64, "magnetic_order": "none"}, "notes_on_the_results": {"notes": ["There are imaginary modes at 1 of the 4 wavevectors that were calculated. The lowest calculated mode is 43i cm⁻¹ at q = (1/2, 1/2, 0). It has 86% of its kinetic energy on Ca and 14% on Bi, and moves the atoms mostly perpendicular to c. Ca moves furthest. So the crystal would distort at 0 K, unless zero-point motion prevents it. Heat can make such a structure stable, which harmonic phonons can't show.", "The sums over the modes don't count as values, since they need every mode to be real. With every imaginary mode, which is 1.7% of all, taken as a real one of the same size, the sums over the zone give a mean frequency of 136 cm⁻¹, a zero-point energy of 25.3 meV per atom, and at 298 K an entropy of 43.6 and a heat capacity of 23.6 J/(K·mol of atoms)."]}, "run_times": {"this_property": ["Our DFT code, r²SCAN+rVV10 single point (7 atoms, 144 k-points): 12 s on 4 vCPUs (AMD EPYC).", "Our DFT code, r²SCAN+rVV10 single point, 24 runs: from 9 s (7 atoms, 144 k-points) to 23 s (14 atoms, 72 k-points) on 16 vCPUs (AMD EPYC), summing to 6.6 min.", "Our DFT code, r²SCAN DFPT permittivity and Born charges with their ground state (7 atoms, 100 k-points, 8×8×8 k-mesh for the density and further k-points of its own for the field's response): 58 s on 16 vCPUs (AMD EPYC).", "phonopy, phonon spectrum and thermal properties from given force constants (7 atoms): 2 s on 4 vCPUs (AMD EPYC).", "phonopy, phonon density of states from given force constants (7 atoms): 2 s on 4 vCPUs (AMD EPYC).", "phonopy, phonon dispersion from given force constants (7 atoms): 2 s on 4 vCPUs (AMD EPYC).", "Together these used 2.0 vCPU-hours."]}}